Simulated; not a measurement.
{"material": "amorphous SiO₂/largely crystalline HfO₂ with an oxide layer of La, at 3.6×10¹⁴ cations/cm²", "family": "thinner and thicker dipole layers between amorphous silica and largely crystalline hafnia", "design": {"dopant": "La", "codopant": null, "share": 50, "cations": 4}, "added_cations_1e14_per_cm2": {"La": 3.63}, "method": "Learned potentials made this structure. NEP89 quenched the two films, and PET-MAD relaxed them, and then, with every mass set to 25 u, melted the middle of the stack at 5000 K, held it at 3200 K for 4.5 ps, cooled it to 1400 K in 9 ps and then to 100 K, and relaxed it. r²SCAN at 500 eV (PAW, Γ point, dipole correction) then relaxed it for up to 12 steps, towards 0.12 eV/Å. Atoms tagged 0 stayed where the potentials put them, and those tagged 2 moved as one body. The undoped stacks' and crystalline oxides' values were calculated beforehand in the DFT code, with the same PAW files. A threshold shift is the vacuum step of a blank, which is the same stack with a layer of HfO₂, less this stack's. The blank's layer has as many cations as this one. What HSE06 adds to the blank is taken from a blank with eight. No cell was tested for whether bonds still join the silica to the hafnia.", "check_against_measurements": "At this dose the method failed its check. With La, Al and Y, mean shifts from the blank were 0.165 V off, where predicting no shift gives 0.166, though the three came out in the measured order. From the stack with no layer, which wasn't the check's zero, they were 0.05 V off. The measured values were interpolated or scaled from other doses, and the other elements and quantities are unchecked at this one. Measured with La alone, in other stacks: −55 mV for each 10¹⁴/cm² (Suarez-Segovia et al., IEEE Electron Device Letters), and −0.35 V from a cap of unknown dose (Sato et al., VLSI Symposium 2008).", "limits": "There is no silicon channel, gate metal or fixed charge, and the layer was put at the interface by hand. The potentials have no explicit long-range electrostatics. PET-MAD's energies favour large dipoles more than r²SCAN's do, so it probably exaggerates differences between layers. The slab's free faces can set its gap. The melt's height is fixed by an assumed volume for each oxide, which the added thickness mostly repeats.", "note": "This is one small glass. Its step scatters from glass to glass by 0.6 to 1.2 V, depending on the layer, so only the mean of many is a prediction. A state's shares are as the DFT code divides it among the atoms, and another division would give other shares.", "zero_of_the_shifts": "The blank only adds HfO₂ to HfO₂, which should shift nothing, yet its vacuum step lies 0.21 ± 0.05 V from that of the stack with no layer, for an unknown cause. So the zero of these shifts is unsure by about that much, and those from the blank were mostly more negative than the measured ones.", "threshold_shift_of_all_cells_V": {"mean": -0.358, "standard_error": 0.069, "cells": 128, "mean_from_the_stack_with_no_layer": -0.145}, "r2SCAN": {"vacuum_step_hafnia_less_silica_eV": -1.223, "slab_gap_eV": 4.145, "highest_filled_state_shares": {"Si": 0.0, "O": 0.87, "Hf": 0.03, "La": 0.09}, "lowest_empty_state_shares": {"Si": 0.0, "O": 0.34, "Hf": 0.43, "La": 0.23}, "threshold_shift_V": -0.597, "largest_force_left_eV_per_angstrom": 0.074, "dopants": {"La": {"effective_coordination_number": 5.11, "oxygen_bond_angstrom": 2.397, "share_of_its_oxygens_on_Si": 0.52, "share_of_its_oxygens_on_Hf": 0.65}}, "Si_O_Si_bridges": 42, "oxygens_on_one_Si": 12, "O_O_bonds": 0}, "structure_from_the_learned_potentials": {"cell_angstrom": [10.5, 10.5, 28.0], "elements": "Si Si Si O O O O O Si O O O O O O O O O Si O Si O O O Si O O O O O Si O Si O O Si Si O Si Si Si O O O Si O O O Si O O Si O Si Si O O O O O O O O Si O O O Si Si O Si Si Hf O O Hf Hf O Hf O O O O O O Hf O Hf O Hf Hf O O Hf Hf O O O O Hf O O Hf O O O O Hf Hf Hf O Hf O O O O O Hf O O O O O Hf O Hf Hf O Hf O O O Hf O Hf O O O O O Hf O O O O La O O La O La O La O", "tags": "1010001100100101101101001010101101011000111101100110110100011001010110001221222122211212222212121222111211211122111121211121212211112222212111211111111111", "positions_angstrom": [[5.122, 9.546, 10.47], [5.356, 6.507, 5.867], [5.486, 1.656, 9.187], [4.18, 5.397, 5.706], [1.628, 4.806, 5.634], [1.114, 8.47, 7.801], [4.604, 2.41, 10.311], [4.543, 4.06, 12.264], [8.049, 5.33, 6.078], [6.78, 2.412, 8.531], [9.818, 8.787, 19.262], [6.089, 2.103, 6.015], [2.906, 4.525, 7.93], [3.002, 1.95, 12.604], [0.042, 10.028, 6.002], [9.669, 0.932, 10.35], [4.023, 6.452, 12.798], [6.75, 5.894, 5.273], [3.288, 5.53, 9.189], [5.555, 9.594, 12.012], [1.043, 8.726, 6.208], [5.511, 8.15, 9.753], [2.514, 9.02, 5.649], [9.442, 9.755, 8.335], [0.41, 1.66, 9.558], [4.476, 9.098, 7.553], [3.523, 9.695, 10.338], [7.927, 3.803, 6.587], [1.95, 9.866, 12.46], [8.487, 1.21, 6.784], [9.598, 4.039, 10.738], [1.758, 1.046, 10.189], [0.017, 8.71, 8.958], [9.973, 4.917, 12.036], [3.513, 2.834, 5.993], [9.942, 9.132, 15.913], [9.051, 1.413, 11.778], [0.571, 7.324, 5.548], [4.574, 1.642, 6.366], [4.758, 7.742, 8.387], [4.312, 2.468, 11.922], [7.439, 2.565, 14.824], [5.975, 0.246, 9.792], [5.656, 1.781, 12.573], [0.358, 5.767, 5.987], [0.285, 3.23, 9.978], [0.876, 9.102, 10.262], [5.62, 6.753, 7.449], [9.351, 6.058, 8.513], [2.493, 5.406, 10.67], [8.904, 4.961, 9.614], [4.083, 9.208, 5.972], [4.726, 5.441, 10.057], [10.276, 5.472, 13.56], [9.804, 0.37, 7.206], [9.691, 7.385, 9.345], [4.896, 7.964, 5.248], [0.142, 5.61, 7.608], [4.504, 1.344, 7.971], [7.822, 0.484, 12.259], [1.318, 5.416, 13.934], [0.369, 1.413, 7.911], [4.37, 0.25, 5.548], [3.949, 5.413, 11.551], [9.456, 5.36, 5.252], [9.854, 7.071, 13.722], [3.315, 7.041, 8.553], [2.038, 10.087, 10.872], [6.308, 0.293, 12.808], [8.207, 6.273, 7.399], [3.06, 4.377, 6.307], [7.349, 2.369, 6.995], [3.734, 7.888, 17.269], [9.916, 5.209, 22.696], [6.42, 8.016, 22.752], [4.632, 0.751, 18.395], [1.17, 9.167, 22.321], [9.918, 10.459, 22.697], [8.167, 3.916, 22.325], [10.118, 1.626, 12.932], [1.168, 7.697, 20.93], [1.166, 5.173, 20.738], [2.917, 5.209, 22.692], [0.685, 9.423, 14.943], [7.521, 9.302, 17.894], [2.918, 1.334, 21.222], [10.382, 4.011, 18.232], [8.17, 9.166, 22.325], [6.415, 2.766, 22.752], [6.417, 1.33, 21.227], [1.167, 3.917, 22.32], [8.166, 2.446, 20.939], [6.257, 4.124, 18.232], [2.919, 6.583, 21.222], [8.327, 4.529, 18.577], [4.676, 10.422, 20.739], [8.452, 8.984, 15.184], [2.919, 8.019, 22.747], [4.673, 5.174, 20.74], [4.668, 3.917, 22.322], [8.215, 2.707, 17.708], [9.89, 7.647, 16.655], [6.608, 9.533, 15.979], [8.169, 7.696, 20.936], [4.634, 2.114, 17.07], [8.174, 5.86, 17.085], [8.167, 5.17, 20.742], [8.314, 6.736, 15.16], [5.047, 6.231, 14.826], [1.304, 2.575, 18.203], [4.67, 7.698, 20.934], [9.916, 1.331, 21.225], [10.19, 1.25, 19.076], [9.653, 6.242, 19.175], [9.127, 4.886, 14.57], [6.597, 6.638, 19.144], [8.167, 10.421, 20.742], [6.433, 2.865, 16.472], [6.417, 5.207, 22.699], [4.818, 9.571, 17.314], [3.213, 6.652, 19.018], [6.96, 0.855, 16.702], [1.166, 10.422, 20.738], [8.239, 0.728, 18.295], [9.921, 8.019, 22.748], [8.253, 7.585, 18.501], [4.672, 9.167, 22.323], [1.166, 2.446, 20.931], [0.726, 9.886, 18.719], [1.955, 8.617, 17.758], [2.721, 4.024, 18.395], [6.065, 10.349, 14.309], [6.419, 6.581, 21.226], [4.668, 2.448, 20.933], [9.917, 6.582, 21.224], [6.418, 10.457, 22.701], [2.919, 10.46, 22.691], [5.532, 4.348, 15.189], [2.916, 2.769, 22.746], [6.263, 7.527, 15.906], [4.473, 4.97, 18.599], [2.699, 1.078, 19.03], [9.918, 2.769, 22.75], [9.914, 10.31, 17.06], [6.852, 6.258, 13.846], [7.137, 3.923, 13.299], [4.344, 5.967, 16.88], [8.49, 2.951, 11.336], [1.056, 5.979, 18.033], [1.398, 1.961, 16.435], [1.439, 1.215, 14.137], [3.458, 7.693, 15.304], [1.813, 7.754, 13.6], [6.418, 1.189, 19.181]]}, "structure_after_r2SCAN": {"cell_angstrom": [10.5, 10.5, 28.0], "elements": "Si Si Si O O O O O Si O O O O O O O O O Si O Si O O O Si O O O O O Si O Si O O Si Si O Si Si Si O O O Si O O O Si O O Si O Si Si O O O O O O O O Si O O O Si Si O Si Si Hf O O Hf Hf O Hf O O O O O O Hf O Hf O Hf Hf O O Hf Hf O O O O Hf O O Hf O O O O Hf Hf Hf O Hf O O O O O Hf O O O O O Hf O Hf Hf O Hf O O O Hf O Hf O O O O O Hf O O O O La O O La O La O La O", "tags": "1010001100100101101101001010101101011000111101100110110100011001010110001221222122211212222212121222111211211122111121211121212211112222212111211111111111", "positions_angstrom": [[5.183, 9.53, 10.443], [5.356, 6.507, 5.867], [5.495, 1.654, 9.172], [4.18, 5.397, 5.706], [1.628, 4.806, 5.634], [1.114, 8.47, 7.801], [4.609, 2.448, 10.256], [4.65, 4.106, 12.207], [8.049, 5.33, 6.078], [6.78, 2.412, 8.531], [10.043, 8.923, 19.063], [6.089, 2.103, 6.015], [2.906, 4.525, 7.93], [3.121, 1.998, 12.577], [0.042, 10.028, 6.002], [9.783, 0.909, 10.338], [4.133, 6.514, 12.674], [6.75, 5.894, 5.273], [3.312, 5.525, 9.166], [5.639, 9.609, 11.975], [1.043, 8.726, 6.208], [5.564, 8.134, 9.727], [2.514, 9.02, 5.649], [9.442, 9.755, 8.335], [0.49, 1.659, 9.533], [4.476, 9.098, 7.553], [3.582, 9.636, 10.29], [7.927, 3.803, 6.587], [2.046, 9.942, 12.378], [8.487, 1.21, 6.784], [9.685, 4.017, 10.682], [1.868, 1.036, 10.081], [0.017, 8.71, 8.958], [10.059, 4.926, 11.952], [3.513, 2.834, 5.993], [10.075, 9.22, 15.74], [9.147, 1.4, 11.754], [0.571, 7.324, 5.548], [4.574, 1.642, 6.366], [4.758, 7.742, 8.387], [4.412, 2.513, 11.871], [7.588, 2.637, 14.59], [6.0, 0.248, 9.759], [5.792, 1.832, 12.425], [0.358, 5.767, 5.987], [0.394, 3.23, 9.95], [0.915, 9.096, 10.246], [5.62, 6.753, 7.449], [9.351, 6.058, 8.513], [2.55, 5.402, 10.656], [8.938, 4.922, 9.58], [4.083, 9.208, 5.972], [4.778, 5.438, 9.975], [10.39, 5.546, 13.442], [9.804, 0.37, 7.206], [9.692, 7.383, 9.349], [4.896, 7.964, 5.248], [0.142, 5.61, 7.608], [4.504, 1.344, 7.971], [7.926, 0.449, 12.21], [1.429, 5.494, 13.832], [0.369, 1.413, 7.911], [4.37, 0.25, 5.548], [4.031, 5.43, 11.478], [9.456, 5.36, 5.252], [9.98, 7.148, 13.541], [3.315, 7.041, 8.553], [2.105, 10.089, 10.789], [6.397, 0.34, 12.73], [8.207, 6.273, 7.399], [3.06, 4.377, 6.307], [7.349, 2.369, 6.995], [3.933, 8.008, 17.09], [10.131, 5.33, 22.481], [6.634, 8.136, 22.536], [4.841, 0.893, 18.202], [1.384, 9.288, 22.105], [10.133, 10.58, 22.482], [8.382, 4.037, 22.11], [10.218, 1.646, 12.888], [1.383, 7.818, 20.715], [1.381, 5.293, 20.523], [3.131, 5.33, 22.476], [0.831, 9.469, 14.784], [7.707, 9.426, 17.736], [3.133, 1.454, 21.006], [10.59, 4.146, 18.004], [8.385, 9.287, 22.109], [6.63, 2.887, 22.537], [6.632, 1.451, 21.012], [1.382, 4.038, 22.104], [8.38, 2.566, 20.723], [6.47, 4.246, 18.049], [3.133, 6.704, 21.006], [8.536, 4.651, 18.373], [4.891, 10.543, 20.524], [8.59, 9.086, 15.008], [3.134, 8.14, 22.532], [4.888, 5.294, 20.525], [4.883, 4.037, 22.107], [8.438, 2.836, 17.486], [10.044, 7.747, 16.483], [6.761, 9.646, 15.846], [8.383, 7.817, 20.72], [4.85, 2.266, 16.891], [8.328, 5.983, 16.902], [8.382, 5.29, 20.526], [8.424, 6.854, 14.988], [5.2, 6.342, 14.66], [1.501, 2.712, 18.072], [4.885, 7.818, 20.718], [10.13, 1.451, 21.009], [10.398, 1.382, 18.873], [9.858, 6.364, 18.965], [9.23, 4.996, 14.453], [6.775, 6.779, 18.94], [8.382, 10.541, 20.527], [6.654, 2.978, 16.27], [6.632, 5.328, 22.484], [4.988, 9.708, 17.132], [3.426, 6.774, 18.82], [7.167, 0.97, 16.514], [1.381, 10.543, 20.522], [8.447, 0.859, 18.094], [10.136, 8.139, 22.532], [8.452, 7.714, 18.323], [4.886, 9.288, 22.107], [1.38, 2.566, 20.715], [0.935, 10.018, 18.494], [2.156, 8.738, 17.553], [2.924, 4.155, 18.194], [6.076, 10.474, 14.239], [6.634, 6.701, 21.01], [4.883, 2.568, 20.717], [10.132, 6.702, 21.008], [6.633, 10.578, 22.485], [3.134, 10.58, 22.475], [5.755, 4.481, 15.041], [3.131, 2.89, 22.53], [6.416, 7.638, 15.747], [4.684, 5.079, 18.394], [2.925, 1.216, 18.85], [10.133, 2.889, 22.534], [10.074, 10.414, 16.861], [6.977, 6.391, 13.652], [7.249, 4.047, 13.11], [4.51, 6.074, 16.687], [8.586, 2.923, 11.268], [1.27, 6.11, 17.819], [1.601, 1.958, 16.364], [1.554, 1.245, 14.087], [3.606, 7.798, 15.14], [1.94, 7.826, 13.444], [6.628, 1.329, 18.974]]}, "run_times": ["melt and quench of 2 cells with the learned potential PET-MAD, 64 runs (154 atoms): 1,943 to 4,357 s each on 4 vCPUs (AMD EPYC, Intel Xeon).", "r²SCAN relaxation, 128 runs (154 atoms): 103 to 865 s each on 16 vCPUs (AMD EPYC, Intel Xeon).", "HSE06 single point, 4 runs (154 atoms): 361 to 417 s each on 16 vCPUs (AMD EPYC)."]}